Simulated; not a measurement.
{"formula": "Ca4Bi2O", "space_group": "I4/mmm", "property": "spin–orbit splittings at the band edges", "method": {"name": "r²SCAN with spin–orbit coupling", "program": "dft", "known_error": "In our tests on 11 semiconductors with no atom heavier than tellurium, r²SCAN's split-off energies were typically 5% under the measured ones (in Carrier and Wei, arXiv:cond-mat/0403409), while its gaps are usually too narrow, and its spin splittings have had only one test against measurement (Sakano et al., arXiv:1205.3005)."}, "notes": ["The bands, and so the gap, were made self-consistent with spin–orbit coupling, with no atom moved.", "The crystal has an inversion, which with time reversal keeps every level twofold, so no band's spins are split.", "Coordinates of k are in the reciprocal axes of the conventional cell.", "The remaining notes are on the crystal's structure and ground state.", "Without spin–orbit coupling, the gap in r²SCAN+rVV10 of a compound of Pb, Bi or Po can be far wider than the real one, as it is in PbTe and Bi₂Te₃.", "With spin–orbit coupling a gap in r²SCAN+rVV10 is usually too narrow, so it needn't be nearer the real one than the gap without."], "structure": {"cell": {"a": 4.714, "c": 16.432}, "sites": [["Ca", "4c", 0, 0.5, 0], ["Ca", "4e", 0, 0, 0.1632], ["Bi", "4e", 0, 0, 0.3594], ["O", "2a", 0, 0, 0]], "relaxed_in": "r²SCAN+rVV10", "starting_structure": "a calculated one from the Open Quantum Materials Database"}, "values": {"r²SCAN_gap_without_the_coupling_eV": 1.17, "r²SCAN_gap_with_the_coupling_eV": 0.65, "valence_top_at": "Γ", "conduction_bottom_at": "zone-boundary point k = (0, 0, 1)", "valence_spin_splitting_meV": 0, "valence_spin_splitting_coefficient_α_eV_Å": 0, "conduction_spin_splitting_meV": 0, "conduction_spin_splitting_coefficient_α_eV_Å": 0}, "ground_state": {"method": "r²SCAN+rVV10", "program": "dft", "energy_above_hull_meV_per_atom": 0, "magnetic_order": "none"}, "notes_on_the_results": {"notes": ["Without the coupling, the valence edge at Γ has three levels within 42 meV. With it, the second pair of levels there lies 25 meV lower than the first, and the third 980 meV lower. The closest fit to one threefold level has a split-off energy of 967 meV. That doesn't count as a value, since without the coupling another level lies 870 meV lower, and the coupling here may be strong enough to mingle the two.", "Without the coupling, the conduction edge isn't a threefold level that lies clear of the other bands, so it gets no split-off energy.", "The remaining notes are on the crystal's structure and ground state.", "The crystal's relaxation began in space group I4mm with 7 atoms in the primitive cell, and ended within 0.03 Å of the higher symmetry of space group I4/mmm."]}, "run_times": {"this_property": ["r²SCAN single point, 2 runs (7 atoms): 4 s (75 k-points) and 6 s (243 k-points) on 4 vCPUs (AMD EPYC).", "r²SCAN single point with band energies, 3 runs (7 atoms, 75 k-points): from 5 s (bands at 12 k-points) to 10 s (bands at 6 k-points) on 4 vCPUs (AMD EPYC), summing to 23 s.", "r²SCAN+SOC single point with band energies (7 atoms, 75 k-points, with a search for the band edges over many further k-points): 10 s on 16 vCPUs (AMD EPYC).", "Together these used 4.9 vCPU-minutes."]}}